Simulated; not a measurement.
{"material": "amorphous SiO₂/largely crystalline HfO₂ with an oxide layer of 75% In and 25% Lu", "family": "dipole layers between amorphous silica and largely crystalline hafnia", "design": {"dopant": "In", "codopant": "Lu", "share": 25}, "added_cations_1e14_per_cm2": {"In": 5.44, "Lu": 1.81}, "method": "Learned potentials made this structure. NEP89 quenched the two films, and PET-MAD relaxed them, and then, with every mass set to 25 u, melted the middle of the stack at 5000 K, held it at 3200 K for 4.5 ps, cooled it to 1400 K in 9 ps and then to 100 K, and relaxed it. r²SCAN at 500 eV (PAW, Γ point, dipole correction) then relaxed it for up to 12 steps, towards 0.12 eV/Å. Atoms tagged 0 stayed where the potentials put them, and those tagged 2 moved as one body. The undoped stacks' and crystalline oxides' values were calculated beforehand in the DFT code, with the same PAW files. A threshold shift is the vacuum step of a blank, which is the same stack with a layer of HfO₂, less this stack's.", "check_against_measurements": "This method missed its check: for six elements, differences between mean shifts were 0.32 V off, where 0.25 was allowed and predicting no change gives 0.44. That supports a large change's direction, and not its size. The other quantities are unchecked. No measured shift was compared for In. No measured shift was compared for Lu.", "limits": "There is no silicon channel, gate metal or fixed charge, and the layer was put at the interface by hand. The potentials have no explicit long-range electrostatics. PET-MAD's energies favour large dipoles more than r²SCAN's do, so it probably exaggerates differences between layers. The slab's free faces can set its gap. The melt's height is fixed by an assumed volume for each oxide, which the added thickness mostly repeats.", "note": "This is one small glass. Its step scatters from glass to glass by 0.6 to 1.2 V, depending on the layer, so only the mean of many is a prediction. A state's shares are as the DFT code divides it among the atoms, and another division would give other shares.", "zero_of_the_shifts": "The blank only adds HfO₂ to HfO₂, which should shift nothing, yet its vacuum step lies 0.26 ± 0.05 V from that of the stack with no layer, for an unknown cause. So the zero of these shifts is unsure by about that much, and those from the blank were mostly more negative than the measured ones. This layer's mean shift is negative from the blank and positive from the stack with no layer, so the calculation doesn't show which way it moves a threshold.", "threshold_shift_of_all_cells_V": {"mean": -0.205, "standard_error": 0.072, "cells": 127, "mean_from_the_stack_with_no_layer": 0.057}, "r2SCAN": {"vacuum_step_hafnia_less_silica_eV": -1.257, "slab_gap_eV": 2.948, "highest_filled_state_shares": {"O": 0.93, "Si": 0.01, "Hf": 0.01, "Lu": 0.03, "In": 0.02}, "lowest_empty_state_shares": {"O": 0.56, "Si": 0.03, "Hf": 0.05, "Lu": 0.01, "In": 0.34}, "threshold_shift_V": -0.671, "largest_force_left_eV_per_angstrom": 0.088, "dopants": {"In": {"effective_coordination_number": 4.64, "oxygen_bond_angstrom": 2.13, "share_of_its_oxygens_on_Si": 0.4, "share_of_its_oxygens_on_Hf": 0.6}, "Lu": {"effective_coordination_number": 5.96, "oxygen_bond_angstrom": 2.23, "share_of_its_oxygens_on_Si": 0.2, "share_of_its_oxygens_on_Hf": 0.8}}, "Si_O_Si_bridges": 43, "oxygens_on_one_Si": 10, "O_O_bonds": 0}, "structure_from_the_learned_potentials": {"cell_angstrom": [10.5, 10.5, 29.0], "elements": "O O O O Si O O Si Si Si O O Si O O O O Si Si O O O O O Si Si O Si O O O O O Si Si Si O Si Si Si Si O O O O O O Si O O O O O O O O O O Si Si Si O O Si O O Si O O O Si O O O O O Hf O O Hf O O O O Hf O O O O O O O Hf O Hf O Hf O O Hf O O Hf Hf Hf Hf O Hf Hf O O Hf O O Hf O O O O O O Hf Hf O Hf O O O O O Hf Hf Hf O O Hf O Hf O O Hf O O O Lu O Lu O O O In In In In O O O O O O O In In O", "tags": "10110100000110001001000101100101011111111000110110010101111011101001000121111222212212211111221112221112111221121212212121112112121222221221122211111111111111111111", "positions_angstrom": [[2.362, 5.955, 10.522], [8.428, 9.501, 7.471], [1.172, 2.55, 9.739], [4.39, 4.268, 15.328], [6.46, 1.243, 5.994], [8.805, 9.384, 11.874], [7.334, 5.438, 5.712], [0.918, 10.482, 6.509], [5.293, 10.36, 8.239], [8.407, 6.592, 6.17], [3.147, 2.494, 6.078], [6.303, 1.132, 14.248], [7.684, 8.363, 11.364], [2.041, 4.934, 6.048], [6.105, 4.55, 7.961], [6.341, 0.931, 7.587], [5.144, 0.074, 9.829], [0.314, 2.493, 8.321], [7.405, 8.448, 8.167], [1.442, 0.111, 10.384], [0.814, 1.424, 7.231], [8.409, 8.034, 5.339], [5.873, 8.886, 7.778], [10.342, 7.028, 13.335], [0.693, 5.272, 6.916], [4.793, 8.559, 12.696], [6.302, 8.733, 12.136], [3.574, 0.929, 6.123], [9.287, 2.164, 8.714], [5.246, 2.678, 9.547], [3.861, 0.274, 7.598], [4.432, 10.24, 13.038], [2.281, 0.068, 5.611], [0.649, 9.584, 9.344], [9.544, 6.093, 12.149], [3.636, 4.119, 13.872], [4.754, 7.978, 14.183], [1.039, 6.51, 9.773], [8.957, 1.065, 9.866], [5.037, 1.312, 13.242], [0.48, 1.567, 14.007], [7.872, 6.982, 7.662], [10.147, 10.115, 5.56], [5.003, 0.852, 5.325], [4.062, 7.547, 11.639], [0.893, 8.113, 9.938], [0.218, 3.897, 7.58], [5.867, 1.438, 10.344], [1.25, 1.913, 12.56], [9.927, 5.966, 6.145], [1.153, 6.205, 8.143], [4.807, 5.263, 10.174], [7.592, 0.254, 5.334], [7.936, 9.023, 14.918], [3.555, 4.084, 8.088], [7.409, 1.103, 10.138], [3.93, 5.057, 12.598], [5.627, 1.81, 11.855], [0.861, 1.534, 11.013], [6.264, 4.364, 6.33], [3.8, 5.975, 11.242], [9.642, 10.161, 9.44], [10.335, 5.912, 10.719], [4.898, 4.13, 9.002], [9.749, 1.515, 11.197], [6.743, 2.852, 5.88], [3.355, 4.049, 6.463], [9.27, 4.709, 12.894], [0.94, 9.397, 7.713], [4.732, 4.597, 5.774], [8.635, 9.6, 5.862], [7.463, 8.435, 9.772], [4.71, 9.388, 21.86], [0.236, 9.334, 19.33], [8.544, 6.053, 18.015], [8.589, 2.386, 17.869], [10.078, 4.213, 18.234], [7.479, 0.641, 23.62], [2.181, 9.386, 21.654], [0.939, 2.388, 23.242], [7.478, 7.644, 23.631], [8.678, 4.097, 19.977], [7.478, 4.136, 23.626], [5.035, 4.142, 23.668], [7.932, 1.457, 15.827], [5.035, 7.636, 23.671], [4.714, 2.39, 21.855], [4.016, 9.244, 18.333], [10.263, 4.695, 16.187], [1.704, 4.127, 17.955], [3.301, 4.145, 20.03], [1.546, 1.79, 15.249], [6.184, 2.388, 23.249], [9.957, 9.387, 21.863], [2.388, 2.487, 19.392], [2.104, 8.021, 15.383], [7.394, 2.396, 19.478], [5.037, 0.64, 23.671], [7.43, 5.896, 21.671], [6.182, 9.388, 23.252], [1.617, 0.229, 17.828], [8.4, 8.953, 18.01], [7.854, 7.636, 16.391], [0.934, 5.888, 23.245], [10.078, 0.58, 18.367], [10.144, 7.589, 18.459], [8.639, 0.645, 19.953], [3.596, 7.638, 22.14], [6.178, 5.889, 23.252], [0.385, 2.369, 19.065], [7.235, 3.301, 15.791], [8.843, 7.64, 22.153], [9.49, 2.152, 14.364], [7.428, 9.39, 21.667], [7.313, 5.933, 19.592], [4.713, 5.89, 21.852], [10.291, 4.142, 23.673], [6.384, 4.181, 18.746], [2.232, 7.641, 23.618], [4.002, 5.873, 17.653], [9.959, 5.892, 21.859], [2.568, 5.904, 19.167], [4.647, 0.538, 17.82], [6.212, 7.567, 19.446], [3.599, 4.139, 22.137], [1.777, 7.642, 18.114], [3.25, 0.692, 19.931], [2.185, 2.391, 21.654], [9.98, 7.576, 16.376], [2.232, 4.135, 23.611], [2.318, 9.287, 19.443], [3.601, 0.638, 22.137], [8.847, 4.14, 22.151], [10.292, 0.64, 23.671], [9.961, 2.392, 21.859], [0.937, 9.386, 23.244], [3.918, 10.264, 15.999], [8.849, 0.639, 22.149], [2.232, 0.636, 23.608], [3.259, 7.563, 20.113], [7.208, 9.273, 19.574], [2.183, 5.895, 21.658], [10.29, 7.636, 23.675], [7.434, 2.394, 21.665], [5.794, 9.654, 15.059], [7.273, 5.902, 15.562], [3.836, 7.798, 16.705], [0.411, 5.797, 19.193], [3.937, 2.498, 13.597], [2.11, 4.526, 14.433], [9.579, 8.988, 13.678], [5.856, 4.739, 16.72], [0.849, 6.38, 15.182], [8.665, 4.399, 14.787], [8.702, 7.596, 20.099], [8.144, 6.862, 11.821], [0.505, 10.387, 14.083], [6.137, 0.684, 19.334], [6.408, 0.563, 16.773], [5.966, 8.179, 16.636], [3.65, 2.3, 17.72], [2.505, 3.368, 16.225], [1.796, 10.124, 15.801], [9.554, 0.436, 16.505]]}, "structure_after_r2SCAN": {"cell_angstrom": [10.5, 10.5, 29.0], "elements": "O O O O Si O O Si Si Si O O Si O O O O Si Si O O O O O Si Si O Si O O O O O Si Si Si O Si Si Si Si O O O O O O Si O O O O O O O O O O Si Si Si O O Si O O Si O O O Si O O O O O Hf O O Hf O O O O Hf O O O O O O O Hf O Hf O Hf O O Hf O O Hf Hf Hf Hf O Hf Hf O O Hf O O Hf O O O O O O Hf Hf O Hf O O O O O Hf Hf Hf O O Hf O Hf O O Hf O O O Lu O Lu O O O In In In In O O O O O O O In In O", "tags": "10110100000110001001000101100101011111111000110110010101111011101001000121111222212212211111221112221112111221121212212121112112121222221221122211111111111111111111", "positions_angstrom": [[2.321, 5.875, 10.546], [8.428, 9.501, 7.471], [1.218, 2.526, 9.703], [4.667, 4.102, 15.085], [6.46, 1.243, 5.994], [8.908, 9.24, 11.859], [7.334, 5.438, 5.712], [0.918, 10.482, 6.509], [5.293, 10.36, 8.239], [8.407, 6.592, 6.17], [3.147, 2.494, 6.078], [6.412, 0.821, 14.124], [7.764, 8.248, 11.354], [2.041, 4.934, 6.048], [6.105, 4.55, 7.961], [6.341, 0.931, 7.587], [5.166, 0.078, 9.824], [0.314, 2.493, 8.321], [7.405, 8.448, 8.167], [1.501, 0.055, 10.308], [0.814, 1.424, 7.231], [8.409, 8.034, 5.339], [5.873, 8.886, 7.778], [10.499, 6.699, 13.155], [0.693, 5.272, 6.916], [4.82, 8.436, 12.588], [6.384, 8.605, 12.154], [3.574, 0.929, 6.123], [9.287, 2.164, 8.714], [5.251, 2.692, 9.582], [3.861, 0.274, 7.598], [4.444, 10.07, 12.869], [2.281, 0.068, 5.611], [0.651, 9.532, 9.332], [9.563, 5.866, 12.013], [3.807, 3.925, 13.708], [4.832, 7.754, 14.038], [1.031, 6.46, 9.754], [8.994, 1.049, 9.864], [5.129, 1.082, 13.18], [0.746, 1.256, 13.879], [7.872, 6.982, 7.662], [10.147, 10.115, 5.56], [5.003, 0.852, 5.325], [4.062, 7.486, 11.521], [0.876, 8.062, 9.95], [0.218, 3.897, 7.58], [5.908, 1.436, 10.329], [1.435, 1.784, 12.464], [9.927, 5.966, 6.145], [1.153, 6.205, 8.143], [4.825, 5.31, 10.095], [7.592, 0.254, 5.334], [8.245, 8.61, 14.739], [3.555, 4.084, 8.088], [7.446, 1.088, 10.128], [4.009, 4.913, 12.461], [5.692, 1.75, 11.851], [0.945, 1.473, 10.944], [6.264, 4.364, 6.33], [3.796, 5.914, 11.178], [9.656, 10.136, 9.437], [10.289, 5.772, 10.547], [4.898, 4.13, 9.002], [9.838, 1.47, 11.174], [6.743, 2.852, 5.88], [3.355, 4.049, 6.463], [9.29, 4.442, 12.672], [0.94, 9.397, 7.713], [4.732, 4.597, 5.774], [8.635, 9.6, 5.862], [7.48, 8.4, 9.773], [5.094, 8.835, 21.59], [0.602, 8.813, 19.071], [8.859, 5.558, 17.756], [8.923, 1.842, 17.615], [10.423, 3.707, 17.968], [7.863, 0.088, 23.35], [2.565, 8.833, 21.384], [1.323, 1.835, 22.972], [7.863, 7.091, 23.362], [9.045, 3.556, 19.712], [7.862, 3.584, 23.356], [5.42, 3.589, 23.398], [8.27, 1.05, 15.719], [5.419, 7.083, 23.401], [5.098, 1.837, 21.585], [4.336, 8.717, 18.017], [10.509, 4.229, 15.97], [2.05, 3.626, 17.715], [3.659, 3.608, 19.767], [1.799, 1.428, 15.127], [6.568, 1.836, 22.979], [10.341, 8.834, 21.593], [2.73, 1.958, 19.133], [2.338, 7.647, 15.132], [7.738, 1.854, 19.25], [5.421, 0.087, 23.401], [7.814, 5.344, 21.401], [6.566, 8.835, 22.982], [1.971, -0.256, 17.588], [8.762, 8.474, 17.781], [8.141, 7.185, 16.175], [1.318, 5.336, 22.975], [10.437, 0.047, 18.101], [10.484, 7.071, 18.209], [9.014, 0.124, 19.7], [3.98, 7.085, 21.87], [6.562, 5.336, 22.982], [0.732, 1.845, 18.798], [7.496, 2.876, 15.654], [9.227, 7.087, 21.883], [9.741, 1.796, 14.23], [7.812, 8.837, 21.397], [7.664, 5.39, 19.342], [5.097, 5.337, 21.582], [10.675, 3.589, 23.403], [6.723, 3.646, 18.547], [2.616, 7.088, 23.348], [4.355, 5.399, 17.426], [10.343, 5.339, 21.589], [2.91, 5.379, 18.922], [4.971, 0.036, 17.602], [6.585, 7.032, 19.179], [3.983, 3.586, 21.867], [2.121, 7.101, 17.85], [3.635, 0.161, 19.644], [2.57, 1.838, 21.384], [10.272, 7.111, 16.146], [2.616, 3.582, 23.341], [2.676, 8.741, 19.168], [3.985, 0.086, 21.867], [9.231, 3.587, 21.882], [10.676, 0.087, 23.401], [10.345, 1.839, 21.589], [1.321, 8.833, 22.974], [4.251, 9.932, 15.76], [9.233, 0.086, 21.879], [2.616, 0.083, 23.338], [3.624, 7.033, 19.847], [7.55, 8.748, 19.325], [2.567, 5.342, 21.388], [10.674, 7.084, 23.406], [7.818, 1.841, 21.395], [6.161, 9.278, 14.814], [7.523, 5.479, 15.342], [4.145, 7.308, 16.361], [0.744, 5.282, 18.935], [4.018, 2.269, 13.56], [2.304, 4.244, 14.334], [9.894, 8.694, 13.527], [6.151, 4.301, 16.539], [1.09, 5.978, 14.956], [8.892, 3.977, 14.588], [9.072, 7.054, 19.84], [8.195, 6.726, 11.772], [0.851, 10.086, 13.807], [6.494, 0.145, 19.122], [6.765, 0.075, 16.586], [6.27, 7.764, 16.379], [4.037, 1.836, 17.481], [2.921, 2.928, 16.007], [2.156, 9.742, 15.534], [9.916, -0.058, 16.227]]}, "run_times": ["melt and quench of 2 cells with the learned potential PET-MAD, 64 runs (164 atoms): 2,206 to 5,253 s each on 4 vCPUs (AMD EPYC, Intel Xeon).", "r²SCAN relaxation, 128 runs (164 atoms): 121 to 874 s each on 16 vCPUs (AMD EPYC, Intel Xeon).", "HSE06 single point, 4 runs (164 atoms): 380 to 559 s each on 16 vCPUs (AMD EPYC)."]}